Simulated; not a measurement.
{"formula": "CuInS2", "space_group": "Pna2_1", "property": "spin–orbit splittings at the band edges", "method": {"name": "r²SCAN with spin–orbit coupling", "program": "dft", "known_error": "In our tests on 11 semiconductors with no atom heavier than tellurium, r²SCAN's split-off energies were typically 5% under the measured ones (in Carrier and Wei, arXiv:cond-mat/0403409), while its gaps are usually too narrow, and its spin splittings have had only one test against measurement (Sakano et al., arXiv:1205.3005)."}, "notes": ["The bands, and so the gap, were made self-consistent with spin–orbit coupling, with no atom moved.", "The remaining notes are on the crystal's structure and ground state.", "r²SCAN puts Cu's and Ag's filled d levels too high, so such a compound's gap is typically 0.6 to 1.1 eV too narrow, and can close."], "caution": "Some of these results are doubtful; see the notes after them.", "structure": {"cell": {"a": 6.769, "b": 7.797, "c": 6.432}, "sites": [["Cu", "4a", 0.0839, 0.1255, 0], ["In", "4a", 0.0869, 0.624, 0.002], ["S", "4a", 0.0714, 0.1117, 0.6425], ["S", "4a", 0.0925, 0.6389, 0.6143]], "relaxed_in": "r²SCAN", "starting_structure": "a calculated one from the Open Quantum Materials Database"}, "values": {"r²SCAN_gap_without_the_coupling_eV": 0.4, "r²SCAN_gap_with_the_coupling_eV": 0.38, "valence_top_at": "Γ", "conduction_bottom_at": "Γ", "valence_spin_splitting_meV": 0, "valence_spin_splitting_coefficient_α_eV_Å": "under 0.05", "conduction_spin_splitting_meV": 0, "conduction_spin_splitting_coefficient_α_eV_Å": 0.06}, "measured": ["Measured on CuInS2 (chalcopyrite, I-42d): band gap 1.53 eV (300 K).", "Measured on CuInS2 (chalcopyrite, I-42d): band gap 1.53 eV (single crystal, 300 K, spectroscopic ellipsometry)."], "ground_state": {"method": "r²SCAN", "program": "dft", "energy_above_hull_meV_per_atom": 0, "magnetic_order": "none"}, "notes_on_the_results": {"notes": ["r²SCAN's gap with the coupling, 0.38 eV, is well under HSE06's with spin–orbit coupling, 1.20, which can make the spin splittings many times too large.", "Without the coupling, the valence edge at Γ has three levels within 76 meV. With it, the second pair of levels there lies 41 meV lower than the first, and the third 105 meV lower. The closest fit to one threefold level has a split-off energy of 52 meV, with the reverse of the coupling's sign in p orbitals. That doesn't count as a value, since unrelated levels can fit an energy so far under their spread by chance.", "Without the coupling, the conduction edge isn't a threefold level that lies clear of the other bands, so it gets no split-off energy.", "Spins at the valence edge: the band's two branches lie within 1 meV of each other. Near Γ they have no splitting that is linear in k, or one with a coefficient under 0.05 eV Å. The fit gives about 0.042, which is too small to be resolved here.", "Spins at the conduction edge: the band's two branches lie within 1 meV of each other. Near Γ they part by 2αk, with a linear coefficient α of 0.06 eV Å along [1 0 0] and next to nothing across it. The spins keep mostly to one axis, along [0 1 0]. Their component along it makes up 99% of their squared length, with each direction of k weighted by its splitting squared. Rashba's pattern makes up 40% of the spins' squared length, with the same weights."]}, "run_times": {"this_property": ["r²SCAN+SOC single point with band energies (16 atoms, 48 k-points, with a search for the band edges over many further k-points): 1.7 min on 16 vCPUs (AMD EPYC)."]}}